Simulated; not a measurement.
{"formula": "Al5As3S3", "space_group": "Pmm2", "property": "point defect", "of": {"defect": "Pr on Al's site", "site": ["Al", "2g", 0, 0.3462, 0.0311]}, "method": {"name": "r²SCAN supercell at one k-point, searched from several starting structures in PBEsol, corrected for its size, and set against HSE06's band edges, with the 4f electrons of Pr held in the core, as many as Pr³⁺ has", "program": "VASP 6.6.1, with our DFT code for the band edges and the permittivity, and pydefect 0.10.1 for the correction", "known_error": "This sort of defect wasn't checked systematically, but donors' levels deeper than 0.1 eV were 0.4 eV from measured ones on average, and anion vacancies' 0.6 eV; any level at which the 4f shell of Pr gains or loses an electron is missing, and so is any charge that needs one, and localised holes were up to 0.8 eV too deep; formation energies were 0.5 eV off for Schottky and Frenkel pairs, nearly all in halides, and a like calculation of neutral oxygen vacancies was 0.8 eV off."}, "notes": ["The 4f electrons of Pr are held in the core, so any band edge, level or trapping that they would bring is left out.", "The remaining notes are on the crystal's structure and ground state.", "The gap in r²SCAN is typically 20 to 30% too narrow, by our tests."], "caution": "Some of these results are doubtful; see the notes after them.", "values": {"host_band_gap_eV": 2.31, "stable_charges": [1, 0], "transition_levels": [{"charges": "+1/0", "above_valence_band_eV": 0.07, "below_conduction_band_eV": 2.23, "kind": "hole localised at the defect"}], "formation_energy_with_fermi_level_at_valence_band_top_eV": {"+1": 1.4, "0": 1.47, "-1": 4.02, "-2": 6.35}, "formation_energy_with_fermi_level_in_mid_gap_eV": 1.47, "growth_for_these_energies": {"favours_the_defect": "most", "chemical_potentials_from_elements_at_0_K_eV": {"Pr": -3.08, "Al": 0.0}, "in_equilibrium_with": ["the phases into which the crystal would decompose, in its place", "solid Al₂S₃ from the Materials Project", "solid Pr₃Al₅S₁₂ from OQMD"]}, "unpaired_electrons_outside_4f_shells": {"+1": 1, "0": 0}}, "structure": {"cell": {"a": 3.878, "b": 11.617, "c": 5.583}, "sites": [["Al", "1a", 0, 0, 0], ["Al", "2g", 0, 0.3462, 0.0311], ["Al", "2h", 0.5, 0.1755, 0.5045], ["As", "1c", 0.5, 0, 0.2621], ["As", "2g", 0, 0.178, 0.7641], ["S", "1b", 0, 0.5, 0.8066], ["S", "2h", 0.5, 0.3367, 0.2687]], "relaxed_in": "r²SCAN", "starting_structure": "a calculated one, made by putting other elements into a structure from the Materials Project or the Crystallography Open Database and relaxing it with the learned potential PET-OMat"}, "ground_state": {"method": "r²SCAN", "program": "our DFT code", "energy_above_hull_meV_per_atom": 25, "magnetic_order": "none"}, "notes_on_the_results": {"notes": ["Charges from +2 to −2 were calculated, in a supercell of 55 atoms whose images lie 9.6 Å apart. There, at one mean-value k-point, away from Γ, VASP relaxed 19 defect structures with PBEsol, and then, with r²SCAN, the best at each charge that the defect held. A relaxation stops, often at its first step in the second functional, once it is predicted to gain under 4 meV more in the first or 8 meV in the second, and that gain is counted. One that runs out of steps may have up to 50 meV left. The size correction (after Kumagai and Oba) uses a static permittivity of 8.0 to 9.6 by axis. Of three sites it is on the one that is lowest at a charge of 0, by 1.60 and 2.03 eV in PBEsol. Its other charges were started only there, and on another site its levels may differ.", "Aligned by the mean electrostatic potential, HSE06's valence-band top lies 0.27 eV below r²SCAN's, and its conduction-band bottom 0.07 eV above r²SCAN's, whose gap is 1.97 eV with the supercell's settings. Unless it is said below, a deep level stays put while those edges move, so its depth changes by that edge's shift.", "At the level (+1/0) the hole is localised on a pair of S that were 3.94 Å apart. Its energy is taken from the orbital that it empties, in the distorted cell with that orbital filled, since r²SCAN would spread it out, and moves with the valence-band top from r²SCAN to HSE06. No negative state was found to be stable in the gap (though the crossing (0/−1) lies only 0.25 eV inside the conduction band).", "At a charge of 0, it has 3 S at 2.66 to 2.74 Å, where Al had 3 S at 2.18 to 2.35 Å and 1 As at 2.46 Å (of which 1 As is now 3.42 Å away), and lies 1.4 Å off the site. At a charge of +1 the defect has the localised hole. It is shared by two S, which close from 3.94 to 3.11 Å and hold 44% and 39% of its orbital.", "At a charge of −2 it or the atoms near it can rearrange, but the best such structure that was found misses being stable by 0.27 eV where it comes nearest: it has 5 S at 2.66 to 3.23 Å, 1 As at 3.18 Å and 1 Al at 3.20 Å, where Al had 3 S at 2.18 to 2.35 Å and 1 As at 2.46 Å, and lies 1.0 Å off the site, and one S atom has moved 1.1 Å off its site.", "These energies put the crystal 25 meV per atom above its competing phases of other formulas, which is within the functional's error, so it is taken as level with them, which narrows the chemical potentials' range or fixes them.", "These further numbers aren't settled. The distortion that traps the hole costs 0.67 eV, so that its light would peak at 1.56 eV.", "With the Fermi level at the valence-band top, the formation energy is 3.84 eV at a charge of +2. By these runs that charge is never stable, and in a larger cell the defect may not keep it.", "At a charge of −1, where it isn't stable, the last carriers may be the band's own, which only so small a cell holds near the defect. The level (+1/0) lies so near the valence-band top that the charge +1 may not be stable. An electron that might trap itself beside it wasn't sought. Only the nearest neighbours are listed, so longer bonds may be left out."]}, "run_times": {"this_property": ["Our DFT code, r²SCAN single point (11 atoms, 32 k-points): 7 s on 4 vCPUs (AMD EPYC).", "Our DFT code, HSE06 single point with band energies (11 atoms, 32 k-points, bands at 4 k-points): 83 s on 16 vCPUs (AMD EPYC).", "Our DFT code, r²SCAN single point with band energies (11 atoms, 72 k-points, bands at 4 k-points): 14 s on 4 vCPUs (AMD EPYC).", "Our DFT code, r²SCAN DFPT Γ-point phonons, permittivity and Born charges with their ground state (11 atoms, 64 k-points, further k-points of its own for the field's response): 47 s on 16 vCPUs (AMD EPYC).", "pydefect, finite-size charge corrections, 19 runs: 2 to 4 s each on 4 vCPUs, summing to 47 s.", "Its runs, timed or not, include those on the perfect crystal, and any on an element, but not those behind its hull of competing phases."]}}